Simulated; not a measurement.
{"fragment": "Ru(CH3NC(CH3)NCH2)", "formula": "RuC4H8N2", "face": "RuAl(110)", "about": "Part of a network of reactions for the thermal atomic layer deposition of RuAl on itself. The slab was cut from the crystal at rev-vdW-DF2's lattice (a = 2.993 Å), and is 6.3 Å thick, with its lowest 50% of atoms held and Al and Ru outermost. In rev-vdW-DF2 its surface energy is 42% above that of the lowest face that was tried, (100), at chemical potentials midway between those of the film's equilibria with its two neighbouring solids. In rev-vdW-DF2's tests of this slab with Cl, CO and an adatom, a finer k-mesh than the energies' moved an energy of adsorption by up to 0.007 eV (0.4%), a wider cell (where the site was the same) by 0.01 eV (0.6%), and more held layers by 0.05 eV (2.7%), where the percentages are of those energies' mean size. The clean slab has no moment in rev-vdW-DF2, but r²SCAN+rVV10 has a magnetic state that is 1 meV an atom lower, which isn't used.", "method": "Plane-wave PAW DFT. rev-vdW-DF2 made the structures and vibrations, from starts that learned potentials proposed, and r²SCAN+rVV10, optB88-vdW and RPBE are single points on those structures. optB88-vdW is close kin to rev-vdW-DF2, so their agreement shows little, and RPBE has no dispersion, so it binds large fragments too weakly. A star marks what is adsorbed. Each fragment is alone in its cell on a clean face, where a film that grows is crowded and rough. Energies are electronic, with no zero-point energy unless they say so. The slab is Al32Ru32, with its lowest 32 atoms held, in a cell of 1.01 nm² by 25 Å, with a dipole correction. Its k-mesh is 2×2 shifted for structures and 3×3 for energies, which are extrapolated from a Gaussian smearing of 0.2 eV. Each energy had a search for lower electronic states. rev-vdW-DF2's also tested for a magnet, and the other methods have spin only where it found one. Free molecules and solids were relaxed in rev-vdW-DF2 too, in cells and meshes of their own, and each method has one cutoff for them and the slab. Atoms count as bonded within 1.22 times the sum of their covalent radii plus 0.1 Å, and hollows of different stacking aren't told apart. Wavenumbers are with the slab held still, so by the reduced mass the stretch of a bond to one of its atoms is too low, by up to about half where that atom is much the lighter.", "search": "The learned potential PET-MAD relaxed 112 starts, which were made by docking it at random sites. It then tried 96 changes to the lowest. Another learned potential relaxed 144 more starts. DFT relaxed 5 of the proposed structures.", "known_errors": ["Against 9 binding energies of H, O and small molecules on Ru, Rh and Ir, derived from measurements, the mean absolute error was 0.33 eV (29% of the mean size) in rev-vdW-DF2, 0.49 (43%) in r²SCAN+rVV10, 0.33 (29%) in optB88-vdW and 0.29 (25%) in RPBE. In rev-vdW-DF2, all of them were too strong. RPBE's error is mostly that of NH₃ and two alkanes, which it binds too weakly or not at all. In rev-vdW-DF2, 7 differences between them of over 0.2 eV (0.61 on average) were 25% off, and 100% had the right sign. So rev-vdW-DF2 missed our pass mark (0.2 eV and 25%, with differences under 50% off and 85% right in sign). Trends between faces are barely tested. No measured case had a halogen, a precursor or a large ligand, or was on Mo or a compound.", "In all 26 whole reactions that were checked against tabulated enthalpies (of metal halides, carbonyls and RuO₄), all four methods put the way from the gaseous precursor to the film too far uphill, by a mean 1.6 to 1.9 eV a molecule (47% to 57% of the mean size). Their spread doesn't show this error, and how it's shared among the steps is unknown.", "A random 75 early fragments were searched again, about three times as hard and from another seed. In rev-vdW-DF2 that found a state over 0.1 eV lower (3% of a mean formation energy) in 6 of them, by at most 0.8 eV. The larger ones among them had had about 50 to 65 starts on PET-MAD, where later ones have 112."], "first_starts_that_became_something_else_on_PET-MAD": {"RuH(CH3NC(CH3)NCH)*": 2, "RuH(CH3CNCH2)(CH2N)*": 1, "Ru(CH3NC(CH3)NC)* + 2 H*": 1, "Ru(CH3NC(CH3)NCH)* + H*": 1}, "formation_energy_eV": {"reaction": "Ru(solid) + 4 CH4(g) + 2 NH3(g) → Ru(CH3NC(CH3)NCH2)* + 7 H2(g)", "rev-vdW-DF2": 4.41, "r²SCAN+rVV10": 4.84, "optB88-vdW": 4.35, "RPBE": 6.39, "range": "2.04 eV, 41% of their mean size (0.49 eV without RPBE)", "signs": "agree"}, "in_rev-vdW-DF2": {"bonded": "Ru to 2 Al and 2 Ru; C to 2 Ru; H to 1 Ru; N to 1 Al and 1 Ru", "bonds_to_the_slab_Å": {"Ru1–Ru(s)": [2.29, 2.43], "Ru1–Al(s)": [2.49, 2.96], "C2–Ru(s)": [2.17, 2.19], "H4–Ru(s)": [1.8], "N5–Al(s)": [2.08], "N5–Ru(s)": [2.3]}, "own_bonds_Å": {"C2–H4": 1.23, "C2–N5": 1.43, "N5–C6": 1.38, "C6–C7": 1.5, "Ru1–N11": 2.02, "C6–N11": 1.32, "N11–C12": 1.47}, "bader_charge_e": -1.12, "bader_charges_e": {"Ru1": -0.28, "C2": 0.05, "N5": -1.26, "C6": 0.97, "C7": 0.02, "N11": -1.11, "C12": 0.32}, "work_function_eV": {"clean": 4.91, "with_it": 3.48}, "d_band_centre_of_the_bonded_atoms_when_clean_eV": -0.83, "largest_move_of_a_slab_atom_Å": 0.2, "wavenumbers_cm-1": "45 87 103 138 161 169 177 196 225 237 273 305 349 379 473 521 534 630 706 807 922 972 994 1031 1065 1119 1130 1236 1281 1350 1380 1413 1417 1438 1453 1465 1492 1768 2892 2934 2950 2988 2998 3009 3067", "poses_and_their_eV_above_it_on_the_structures_mesh": [["Ru to 2 Al and 2 Ru; C to 2 Ru; H to 1 Ru; N to 1 Al and 1 Ru", 0.0], ["Ru to 2 Al and 2 Ru; C to 2 Ru; H to 1 Ru; N to 1 Al and 1 Ru", 0.1], ["Ru to 2 Al and 2 Ru; C to 1 Ru; N to 1 Al and 1 Ru", 0.15], ["Ru to 2 Al and 2 Ru; C to 1 Ru; N to 1 Al and 1 Ru", 0.36]], "structure_Å": "Ru1 0.00 0.00 1.62; C2 -1.46 4.56 1.71; H3 -2.21 4.85 2.46; H4 -0.62 5.45 1.81; N5 -0.89 3.27 1.86; C6 -1.17 2.50 2.97; C7 -1.93 3.13 4.11; H8 -1.51 4.11 4.36; H9 -2.99 3.27 3.83; H10 -1.90 2.50 5.01; N11 -0.79 1.24 3.01; C12 -1.18 0.38 4.13; H13 -0.67 0.66 5.07; H14 -2.27 0.36 4.28; H15 -0.87 -0.66 3.90; Al(s) 1.93 -1.64 0.09; Al(s) -1.64 0.90 -0.02; Ru(s) 1.20 0.89 -0.11; Ru(s) -0.70 -1.63 -0.03; Ru(s) -0.66 5.74 0.04; Ru(s) -2.39 3.41 0.13; Al(s) 0.27 3.26 0.14"}, "run_times": ["a search for a fragment's poses with the learned potential PET-MAD (79 atoms): 744 s on 16 vCPUs (Intel Xeon).", "relaxations with a learned potential, and not DFT (79 atoms): 33 s on one shared H100.", "rev-vdW-DF2 relaxation of a slab, 6 runs (64 to 79 atoms): 22 to 349 s each on 16 vCPUs (AMD EPYC, Intel Xeon).", "rev-vdW-DF2 single point on a slab, with a search for lower electronic states, 3 runs (64 to 79 atoms): 15 to 615 s each on 16 vCPUs (AMD EPYC, Intel Xeon).", "r²SCAN+rVV10 single point on a slab, with a search for lower electronic states, 2 runs (64 to 79 atoms): 137 to 202 s each on 16 vCPUs (Intel Xeon).", "optB88-vdW single point on a slab, with a search for lower electronic states, 2 runs (64 to 79 atoms): 29 to 68 s each on 16 vCPUs (AMD EPYC).", "RPBE single point on a slab, with a search for lower electronic states, 2 runs (64 to 79 atoms): 24 to 30 s each on 16 vCPUs (AMD EPYC).", "rev-vdW-DF2 force constants of an adsorbate by finite differences in the DFT code, 3 runs (79 atoms): 336 to 494 s each on 16 vCPUs (AMD EPYC, Intel Xeon)."]}